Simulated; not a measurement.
{"formula": "Tb2AlGe3", "space_group": "Pnma", "property": "plasma frequency and Fermi velocity", "method": {"name": "r²SCAN", "program": "Our DFT code and BoltzTraP2 26.3.1", "known_error": "In our tests on 28 metals, its plasma frequencies missed the measured ones by 13% in the median and were mostly too high, most of all in the magnets Fe and FeSn, at 1.7 and 2.6 times the measured."}, "notes": ["BoltzTraP2 interpolated the bands from 519 irreducible k-points. The sums over the Fermi surface are at 300 K, without spin–orbit coupling. The plasma frequency is Drude's, unscreened. All electrons are taken to have one mean free path λ, which isn't calculated. Correlations that make electrons heavier are left out.", "The remaining notes are on the crystal's structure and ground state.", "Tb is calculated as trivalent, with its 4f electrons held in the core, so their moment and levels are left out. Its PAW file is pslibrary's, regenerated with an added f projector that was set by agreement with VASP."], "values": {"plasma_frequency_eV": 2.84, "rms_fermi_velocity_1e5_m_per_s": 4.48, "resistivity_times_mean_free_path_1e-16_ohm_m2": 28.7, "lowest_plasma_frequency_eV": 2.01, "highest_plasma_frequency_eV": 3.9, "resistivity_times_mean_free_path_along_best_axis_1e-16_ohm_m2": 16.1, "resistivity_times_mean_free_path_along_worst_axis_1e-16_ohm_m2": 54.9}, "structure": {"cell": {"a": 6.791, "b": 4.216, "c": 17.714}, "sites": [["Tb", "4c", 0.1763, 0.25, 0.2032], ["Tb", "4c", 0.168, 0.25, 0.4138], ["Al", "4c", 0.4488, 0.25, 0.5624], ["Ge", "4c", 0.025, 0.25, 0.6774], ["Ge", "4c", 0.1371, 0.25, 0.8133], ["Ge", "4c", 0.2475, 0.25, 0.0336]], "relaxed_in": "r²SCAN", "starting_structure": "a calculated one from the Materials Project"}, "ground_state": {"method": "r²SCAN", "program": "our DFT code", "energy_above_hull_meV_per_atom": 3, "magnetic_order_without_4f_moments": "none"}, "notes_on_the_results": {"notes": ["The plasma frequency is 3.90 eV along a, 2.22 along b and 2.01 along c, with a root mean square of 2.84. On their own k-mesh, these sums have 0.32 states per eV and atom at the Fermi level.", "The resistivity times λ is 16.1 × 10⁻¹⁶ Ω m² along a, 41.8 along b and 54.9 along c, with a harmonic mean of 28.7."]}, "run_times": {"this_property": ["Our DFT code, r²SCAN single point with band energies, 7 runs (24 atoms, 100 k-points): from 22 s (bands at 42 k-points) to 85 s (bands at 519 k-points) on 16 vCPUs, summing to 6.7 min.", "BoltzTraP2, band interpolation and Boltzmann transport, 4 runs (24 atoms, 9 bands): from 2 s (42 irreducible k-points) to 4 s (519 irreducible k-points) on 4 vCPUs, summing to 11 s.", "Together these used 1.8 vCPU-hours."]}}